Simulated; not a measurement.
{"subject": "Segregation of P in place of Al to the Σ3 (111)[1-10] symmetric tilt boundary of NiAl (CsCl type)", "series": ["Guests in place of Al at the Σ3 (111)[1-10] symmetric tilt boundary of NiAl (CsCl type), in which the guest changes", "P in place of Al at the grain boundaries of NiAl (CsCl type), in which the boundary changes"], "method": "Plane-wave PAW r²SCAN, at a cutoff of 480 eV, with no spin–orbit coupling, zero-point energy or entropy. The periodic cell has 128 sites and one guest for every 0.57 nm² of the boundary, 8.1 Å from its images. Its size is fixed, and its second boundary, whose atoms are held, is 13.6 Å away. The learned potential PET-MAD proposed forms at the boundary from 30 starts. r²SCAN relaxed 3 of those forms, mostly the likeliest to be lowest. The perfect crystal, in a cell of 128 sites, was searched likewise. Throughout, the perfect crystal included, the guest replaces one Al atom. It may prefer another sort of site, which isn't compared here. A guest beside a vacancy wasn't tried, and a large one may lie lower there. Relaxations ran to 0.015 eV/Å, looser than the program's default, on 6 k-points with a Gaussian smearing of 0.25 eV. Each energy is a single point on 35 k-points, at a smearing of 0.15 eV, with a search for lower electronic states, extrapolated to no smearing. In those the program solves a few k-points and interpolates to the rest, which isn't its default, and the search's trials take a coarser mesh. The other cells' meshes are about as dense. The other methods are such single points on r²SCAN's lowest structures, scaled to their own volume of NiAl: PBEsol (360 eV, lengths × 0.9993) and RPBE (360 eV, lengths × 1.0186). Neighbours are an element's atoms up to 1.25 times as far as its nearest. A segregation energy is a form's energy less that of the guest's lowest form in the perfect crystal, so a negative one means that the boundary binds it. Whether the guest would dissolve or precipitate isn't tested.", "known_errors": "In our tests on 6 cases in conducting compounds, twice the area moved the lowest segregation energy by 0.03 eV on average (3% of the mean size, and at most 0.05 eV), and the change in the work of separation by 0.02 eV on average (2% of the mean size, and at most 0.03 eV). Harder searches on other potentials found a form over 0.05 eV lower, in the bulk or at the boundary, in 1 of 20 random cases, and on the faces in 1 of 20. The wider cells were of NiAl, RuAl and TiN, the searches were in those, ZrN and TaN, and neither had a silicide or an antisite.", "lab_check": "Too few measurements could be compared to pass or fail our segregation energies in conducting compounds. Against the only one, a loosely measured free energy in NiAl, r²SCAN bound the guest too strongly, by 438% of the measured size.", "clean_boundary": {"method": "r²SCAN", "crystal": "CsCl type", "sigma": 3, "disorientation_deg": 60.0, "energy_J_m2": 0.834, "excess_volume_A": 0.34, "work_of_separation_J_m2": 3.69, "roomiest_hole_radius_A": 1.94, "roomiest_hole_radius_in_the_bulk_A": 1.6, "repeat_in_coincidence_cells": 1, "found_by": "A search of 665 trials on interatomic potentials, ranked by the learned PET-MAD, varied the grains' slide, the boundary's number of atoms and its repeat, at the crystal's composition. r²SCAN relaxed the lowest candidates, and this is the lowest of those that ended soundly, or the simplest that ties with it."}, "in_the_perfect_crystal": [{"form": "in place of Al", "r²SCAN": {"site_without_the_guest": {"neighbours": "8 Ni at a mean 2.48 Å and 6 Al at a mean 2.86 Å", "Voronoi_volume_A3": 11.7}, "guest_to_neighbours_A": {"Ni": [2.36, 2.36, 2.36, 2.36, 2.36, 2.36, 2.36, 2.36], "Al": [2.93, 2.93, 2.93, 2.93, 2.93, 2.93]}, "guest_Voronoi_volume_A3": 10.6, "largest_move_of_the_host_A": 0.12, "guest_Bader_charge_e": -0.57}}], "at_the_boundary": [{"form": "in place of Al, 1.8 Å from the plane", "such_places_per_nm2": 14.08, "r²SCAN": {"site_without_the_guest": {"neighbours": "7 Ni at a mean 2.46 Å and 7 Al at a mean 3.01 Å", "Voronoi_volume_A3": 12.8}, "guest_to_neighbours_A": {"Ni": [2.25, 2.29, 2.29, 2.29, 2.37, 2.37, 2.37], "Al": [2.87, 2.87, 2.88, 3.1, 3.1, 3.1]}, "guest_Voronoi_volume_A3": 11.5, "largest_move_of_the_host_A": 0.19, "guest_Bader_charge_e": -0.52, "segregation_energy_eV": -0.61}}, {"form": "in place of Al, 3.5 Å from the plane (the tightest site)", "such_places_per_nm2": 14.08, "r²SCAN": {"site_without_the_guest": {"neighbours": "8 Ni at a mean 2.47 Å and 6 Al at a mean 2.88 Å", "Voronoi_volume_A3": 11.6}, "guest_to_neighbours_A": {"Ni": [2.21, 2.3, 2.3, 2.3, 2.3, 2.48, 2.49, 2.49], "Al": [2.86, 2.86, 2.87, 3.02, 3.02, 3.03]}, "guest_Voronoi_volume_A3": 10.5, "largest_move_of_the_host_A": 0.16, "guest_Bader_charge_e": -0.57, "segregation_energy_eV": -0.36}}, {"form": "in place of Al, on the plane (the roomiest site)", "such_places_per_nm2": 7.04, "r²SCAN": {"site_without_the_guest": {"neighbours": "8 Ni at a mean 2.61 Å and 6 Al at a mean 2.93 Å", "Voronoi_volume_A3": 14.0}, "guest_to_neighbours_A": {"Ni": [2.54, 2.54, 2.54, 2.55, 2.55, 2.56, 2.6, 2.6], "Al": [2.99, 2.99, 2.99, 2.99, 2.99, 2.99]}, "guest_Voronoi_volume_A3": 13.8, "largest_move_of_the_host_A": 0.09, "guest_Bader_charge_e": -0.58, "segregation_energy_eV": 0.25}}], "lowest_form": {"segregation_energy_eV": {"r²SCAN": -0.61, "PBEsol": -0.52, "RPBE": -0.54}, "agreement": "The methods agree on the sign. In r²SCAN, PBEsol and RPBE the boundary binds the guest. They span 0.09 eV, or 15% of the largest."}, "cohesion": {"method": "The cell is parted at the weakest cut that was found for the clean boundary (others may be as weak) by 13 Å of vacuum, with a dipole correction, and relaxed. The change in the work of separation is the guest's energy on the faces less that in its lowest form at the boundary (Rice and Wang's measure), so a positive one strengthens it and a negative one embrittles it. This is ideal brittle parting, with no plasticity, and it matters only as far as the guest gathers there. r²SCAN relaxed 2 of the potential's forms on the faces.", "lab_check": "Too few measurements could be compared to pass or fail our changes to cohesion in conducting compounds. r²SCAN had the right sign for 0 of 2 guests that mechanical tests find to strengthen NiAl's boundaries, or for 2 of 2 with the guest left where the cut finds it. No other compound was checked.", "doubts": ["Some of these results are doubtful; see the notes after them."], "with_the_guest_in_its_lowest_form_on_or_just_under_either_face": {"form": "in place of Al, 0.6 Å beneath the outermost plane of a face that ends in Ni, though open to the vacuum", "r²SCAN": {"site_without_the_guest": {"neighbours": "7 Ni at a mean 2.45 Å and 3 Al at a mean 2.93 Å"}, "guest_to_neighbours_A": {"Ni": [2.2, 2.21, 2.21, 2.29, 2.43, 2.43, 2.43], "Al": [2.98, 2.98, 2.99]}, "largest_move_of_the_host_A": 0.21, "guest_Bader_charge_e": -0.44, "change_in_work_function_eV": -0.05, "segregation_energy_eV": -1.85}, "change_in_work_of_separation_eV_per_guest": {"r²SCAN": -1.24, "PBEsol": -1.12, "RPBE": -1.1}, "at_this_coverage": {"r²SCAN": {"J_m2": -0.35, "percent_of_the_clean_work": -9.5}}, "agreement": "The methods agree on the sign. In r²SCAN, PBEsol and RPBE it lowers the work of separation of the boundary. They span 0.14 eV, or 11% of the largest."}, "with_the_guest_left_where_that_cut_finds_it": "the same form", "notes_on_the_results": {"doubts": ["So its faces are metastable, and the value of a guest that disturbs them is unsure by up to about 0.7 eV."]}}, "structure": {"about": "The lowest form at the boundary, relaxed in r²SCAN, in Å, from the guest outwards. The boundary is normal to z.", "cell": [[8.1, 0.0, 0.0], [4.05, 7.015, 0.0], [0.0, 0.0, 27.127]], "atoms": "P 0.00 0.00 0.00; Ni 0.00 0.00 -2.25; Ni 0.00 2.17 0.74; Ni 1.87 -1.08 0.74; Ni -1.88 -1.08 0.74; Ni 1.98 1.15 -0.62; Ni 0.00 -2.29 -0.62; Ni -1.99 1.14 -0.62; Al 0.00 2.39 -1.60; Al 2.06 -1.20 -1.60; Al -2.07 -1.20 -1.60; Al 2.05 1.19 1.99; Al -2.06 1.18 1.99; Al 0.00 -2.37 1.99; Al 0.00 0.00 3.68; Ni 0.00 2.36 3.12; Ni 2.05 -1.18 3.12; Ni -2.05 -1.18 3.12; Al 2.01 1.16 -3.16; Al -2.02 1.16 -3.16; Al -0.01 -2.33 -3.16; Al -4.05 -0.01 0.20; Al -2.04 -3.50 0.20; Ni -0.01 2.34 -4.04; Ni 2.02 -1.18 -4.04; Ni -2.03 -1.17 -4.04; Ni 2.03 3.50 -2.35; Ni 4.04 0.01 -2.35; Ni -4.05 -2.34 -0.59; Ni 4.05 2.34 0.77; Al -0.01 0.00 -4.83; Al 4.05 2.34 -1.56; Al -4.05 -2.34 1.95; Ni 2.02 1.16 4.54; Ni 0.00 -2.33 4.54; Ni -2.02 1.16 4.54; Al 2.03 3.51 3.74; Al 4.05 0.00 3.74; Ni 4.05 2.34 3.16; Al -4.06 -2.34 -3.17; Al 0.00 2.34 5.47; Al 2.02 -1.17 5.47; Al -2.03 -1.17 5.47; Ni 2.02 1.16 -5.63; Ni -2.03 1.16 -5.63; Ni -0.01 -2.34 -5.63; Ni 4.04 2.33 -4.00; Ni -0.01 0.00 6.21; Al 2.02 3.50 -4.84; Al 4.04 0.00 -4.84; Ni -4.05 -2.34 4.53; Al -0.01 2.33 -6.50; Al 2.01 -1.17 -6.50; Al -2.03 -1.17 -6.50; Al -6.07 -3.50 0.20; Al 4.05 2.34 5.49; Ni -0.01 -0.01 -7.33; Ni -4.06 -2.34 -5.64; Ni 6.06 3.50 -2.35; Al 2.02 1.16 7.07; Al -2.03 1.16 7.07; Al -0.01 -2.34 7.07; Ni 4.04 -0.01 6.26; Ni 2.01 3.51 6.26; Al 6.07 3.51 3.74; Al 4.04 2.33 -6.49; Ni -0.01 2.33 7.93; Ni 2.02 -1.17 7.93; Ni -2.03 -1.17 7.93; Ni 2.02 3.50 -7.32; Ni 4.04 -0.01 -7.32; Al 2.02 1.16 -8.09; Al -2.04 1.16 -8.09; Al -0.01 -2.35 -8.09; Al -4.06 -2.34 7.07; Al 6.06 3.50 -4.84; Al -0.01 0.00 8.73; Ni 4.04 2.33 7.94; Ni -0.01 2.33 -9.03; Ni 2.01 -1.18 -9.03; Ni -2.04 -1.18 -9.03; Al -4.06 -2.34 -8.09; Ni 6.07 3.51 6.26; Al 4.04 0.00 8.74; Al 2.02 3.50 8.74; Ni 2.02 1.16 9.54; Ni -2.03 1.16 9.54; Ni -0.01 -2.34 9.54; Al -0.01 -0.01 -9.85; Ni 6.07 3.50 -7.32; Ni 4.04 2.33 -9.03; Ni -4.06 -2.34 9.55; Al 2.01 3.50 -9.85; Al 4.04 -0.01 -9.85; Al -0.01 2.33 10.40; Al 2.02 -1.17 10.40; Al -2.03 -1.17 10.40; Ni 2.01 1.16 -10.43; Ni -2.04 1.16 -10.43; Ni -0.01 -2.35 -10.43; Al 6.07 3.50 8.74; Ni -0.01 -0.01 11.22; Al 4.04 2.33 10.40; Ni -4.06 -2.35 -10.43; Al -0.01 2.33 -11.61; Al 2.01 -1.18 -11.61; Al -2.04 -1.18 -11.61; Ni 2.02 3.50 11.23; Ni 4.04 -0.01 11.23; Al 6.06 3.50 -9.85; Al 2.01 1.16 11.99; Al -2.04 1.16 11.99; Al -0.01 -2.34 11.99; Al 4.04 2.33 -11.61; Al -4.06 -2.35 11.99; Ni 2.01 1.16 -12.79; Ni -2.04 1.16 -12.79; Ni -0.01 -2.35 -12.79; Ni -0.01 2.33 12.93; Ni 2.01 -1.18 12.93; Ni -2.04 -1.18 12.93; Ni 6.07 3.50 11.23; Al -0.01 -0.01 -13.37; Ni -4.06 -2.35 -12.79; Ni 4.04 2.33 12.93; Al 2.01 3.50 -13.37; Al 4.04 -0.01 -13.37; Al 6.06 3.50 -13.37"}, "run_times": ["relaxations with the learned potential PET-MAD, which propose the guest's sites, 3 runs (128 atoms): 60 to 97 s each on 16 vCPUs (AMD EPYC).", "r²SCAN relaxation, 11 runs (128 atoms): 86 to 360 s each on 8 vCPUs (AMD EPYC, Intel Xeon).", "r²SCAN single point, with a search for lower electronic states, in the DFT code, 3 runs (128 atoms): 30 to 50 s each on one H200.", "r²SCAN single point, with a search for lower electronic states, in the DFT code, 6 runs (128 atoms): 319 to 672 s each on 16 vCPUs (AMD EPYC).", "PBEsol stresses of the perfect crystal, for its lattice, in the DFT code (2 atoms): 5 s on 16 vCPUs (AMD EPYC).", "PBEsol single point, with a search for lower electronic states, in the DFT code, 2 runs (128 atoms): 17 s each on one H200.", "PBEsol single point, with a search for lower electronic states, in the DFT code, 4 runs (128 atoms): 56 to 315 s each on 16 vCPUs (AMD EPYC).", "RPBE stresses of the perfect crystal, for its lattice, in the DFT code (2 atoms): 7 s on 16 vCPUs (AMD EPYC).", "RPBE single point, with a search for lower electronic states, in the DFT code, 2 runs (128 atoms): 17 to 20 s each on one H200.", "RPBE single point, with a search for lower electronic states, in the DFT code, 4 runs (128 atoms): 88 to 325 s each on 16 vCPUs (AMD EPYC, Intel Xeon)."]}